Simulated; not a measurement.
{"formula": "MnTe", "space_group": "P6_3/mmc", "property": "orbital make-up of the electronic states", "method": {"name": "r²SCAN, with Löwdin's projections of the states", "program": "our DFT code", "known_error": "In our tests on 61 crystals, our DFT code and VASP agreed within 0.05 eV on a centre and 1 point on a share nine times in ten, but another choice of orbitals often changes a share by 10 to 60% of itself, and typically moves a centre by 0.1 eV, or by 0.3 for an early metal's d and 0.7 for a metal's p."}, "notes": ["Our DFT code projects the states on free atoms' orbitals, made orthogonal by Löwdin's method, and our own script averages over energy, so counts and shares are approximate.", "A shell's centre is the mean energy of the middle 80% of its filled states, over all its element's atoms, and its marks are the means around their 10% and 90% points. Its count includes its share of the bonds, so a formally empty shell has one too.", "Energies are from the valence-band top, and states are counted down to −12 eV, or −17 for Te 5s and Te 5p. A shell may have gaps between its marks, so its centre is a mean and needn't be a level. Weight in a distant band can pull a mark far out, and the centre too.", "The shares of the highest filled and the lowest empty state are means over any states that are degenerate with them. Those within 0.3 eV can differ, since a flatter band nearby can outweigh that state.", "The rest of the states lies in shells that aren't named, such as most elements' outer s, or in no orbital, as between the atoms. Most metals' empty p shells aren't projected on, so their neighbours' counts and shares take in part of that weight.", "These states are calculated without spin–orbit coupling, which would split Te 5p.", "The remaining notes are on the crystal's structure and ground state.", "A real form can lie above another if it is made at high pressure or temperature. DFT can also misrank two forms, as r²SCAN puts rutile above anatase, and hcp Co above bcc.", "With spin–orbit coupling a gap in r²SCAN is usually too narrow, so it needn't be nearer the real one than the gap without.", "r²SCAN can choose the wrong magnetic order, or give one to a crystal that really has none."], "caution": "The crystal's structure or ground state is in some doubt; see the notes after the results.", "structure": {"cell": {"a": 4.133, "c": 6.616}, "sites": [["Mn", "2a", 0, 0, 0], ["Te", "2c", "1/3", "2/3", 0.25]], "relaxed_in": "r²SCAN", "starting_structure": "a calculated one from the Materials Project"}, "values": {"filled_shells": {"Mn 3d": {"electrons_per_atom": 5.4, "centre_eV": -3.59, "lower_mark_eV": -4.6, "upper_mark_eV": -1.7}, "Te 5s": {"electrons_per_atom": 1.9, "centre_eV": -11.56, "lower_mark_eV": -12.2, "upper_mark_eV": -9.1}, "Te 5p": {"electrons_per_atom": 4.9, "centre_eV": -3.16, "lower_mark_eV": -5.3, "upper_mark_eV": -1.0}}, "shares_within_0.3_eV_of_the_valence_band_top_percent": {"Te 5p": 80, "Mn 3d": 17, "the rest": 2}, "shares_within_0.3_eV_of_the_conduction_band_bottom_percent": {"Mn 3d": 67, "Te 5p": 7, "Te 5s": 1, "the rest": 25}, "shares_of_the_highest_filled_state_percent": {"Te 5p": 83, "Mn 3d": 16, "the rest": 2}, "shares_of_the_lowest_empty_state_percent": {"Mn 3d": 67, "Te 5p": 6, "Te 5s": 1, "the rest": 25}}, "ground_state": {"method": "r²SCAN", "program": "our DFT code", "energy_above_hull_meV_per_atom": 48, "magnetic_order": "antiferromagnetic"}, "notes_on_the_results": {"notes": ["The remaining notes are on the crystal's structure and ground state.", "The crystal's relaxation began in space group Pnma with 8 atoms in the primitive cell, and ended within 0.03 Å of the higher symmetry of space group P6_3/mmc.", "The crystal lies 48 meV per atom above another structure of this formula, one from our own calculations in space group P4/nmm.", "Without a U, the gap in r²SCAN of a compound with moments on an open d shell can be several times too narrow."]}, "run_times": {"this_property": ["Our DFT code, r²SCAN single point with density of states (8 atoms, 140 k-points, 1,008-point k-mesh for the density of states, spin-polarised): 54 s on 16 vCPUs (AMD EPYC)."]}}